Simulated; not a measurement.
{"formula": "AgZnGaTe3", "space_group": "Cm", "property": "band gap", "method": {"name": "HSE06, without phonons or spin–orbit coupling, but for the values that name the coupling", "program": "dft", "known_error": "In our tests on 80 compounds of Cu or Ag, HSE06 missed the measured gap by 0.35 eV on average, and was usually too narrow."}, "notes": ["The change that spin–orbit coupling makes to the gap is from HSE06 made self-consistent with it."], "values": {"band_gap_eV": 0.98, "gap_type": "direct", "valence_top_at": "Γ", "conduction_bottom_at": "Γ", "least_direct_gap_eV": 0.98, "band_gap_with_spin_orbit_eV": 0.83, "least_direct_gap_with_spin_orbit_eV": 0.83}, "structure": {"cell": {"a": 14.477, "b": 4.325, "c": 6.267, "beta": 115.56}, "sites": [["Ag", "2a", 0, 0, 0], ["Zn", "2a", 0.333, 0, 0.3277], ["Ga", "2a", 0.6648, 0, 0.675], ["Te", "2a", 0.1721, 0, 0.4285], ["Te", "2a", 0.4974, 0, 0.7259], ["Te", "2a", 0.827, 0, 0.0823]], "relaxed_in": "r²SCAN+rVV10", "starting_structure": "a calculated one, made by putting other elements into a structure from the Materials Project or the Crystallography Open Database and relaxing it with the learned potential PET-OMat"}, "ground_state": {"method": "r²SCAN+rVV10", "program": "dft", "energy_above_hull_meV_per_atom": 17, "band_gap_eV": 0.51, "band_gap_with_spin_orbit_eV": 0.4, "magnetic_order": "none"}, "run_times": {"this_property": ["HSE06 single point with band energies, 2 runs (6 atoms): 53 s (36 k-points, bands at 1 k-point) and 88 s (100 k-points, bands at 3 k-points) on 16 vCPUs (Intel Xeon).", "HSE06 single point (6 atoms, 100 k-points): 46 s on 16 vCPUs (AMD EPYC).", "HSE06+SOC single point with band energies (6 atoms, 36 k-points, bands at 1 k-point): 3.7 min on 16 vCPUs (AMD EPYC).", "Together these used 1.8 vCPU-hours."]}}